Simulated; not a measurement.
{"material": "amorphous Ge₂₁As₂₀S₅₉", "family": "selector and phase-change alloys", "design": {"base": "S", "second": "As", "second_percent": 20, "third": "Ge", "third_percent": 21, "fourth": null, "fourth_percent": 0}, "nominal_atomic_percent": {"As": 20.0, "Ge": 21.0, "S": 59.0}, "method": "One cell of this glass, which learned potentials quenched from the melt and DFT then relaxed. One cell's values scatter about the glass's. The melts were cooled under a load, which was chosen to bring six trial glasses near their measured densities. So fast a quench leaves more disorder than a real glass has, and the composition may really crystallise or unmix. VASP then calculated the cells in r²SCAN+rVV10 at one k-point, without spin. A cell counts as relaxed if no force is over 0.15 eV/Å. A learned potential proposes how the ions follow a strain or a field, and directions in which it slides are pinned. That can leave one cell's modulus a fifth too high. The moduli are Voigt's averages, an upper bound. Neighbours are counted within 0.4 Å of the sum of their covalent radii but not across four-membered rings, and their means are over the atoms. The mean bond length averages each kind of bond's median. The formation energy is from the elements' crystals and molecules, whose runs had their own cutoff and k-meshes, with no correction. The electrons' responses are plain r²SCAN's. The spectrum is of independent electrons on a finer mesh, with the empty bands raised by HSE06's shift. Tauc's line is fitted where α is 100,000 to 400,000 per cm. The index is at 1550 nm, from that spectrum alone. The index leaves out the defects' absorption, below the Tauc gap or under 0.25 eV in r²SCAN. A nearly gapless cell's index can be a fifth from the others'.", "check_against_measurements": {"summary": "Against measurements on chalcogenide films and glasses, this method's mean error, and its root-mean-square error in a change, were: density 3% low and 4% (32 cases, and 1 with no value); Young's modulus 14% low and 20% (32 cases); index 7% high and 11% (18 cases); dielectric constant κ 4% high and 24% (8 cases, and 2 with no value); Tauc gap 22% low and 29% (27 cases). Over amorphous materials of all sorts, they were 1% high and 2% for 50 bond lengths, and 1% high and 13% for 53 coordination numbers. Between like materials the Tauc gap did no better than predicting no change. There were too few cases to judge dielectric constant κ. No formation energy or thermal conductivity was compared.", "properties": {"density": {"bar": "met", "least_change_taken_as_resolved": "10%"}, "Young's modulus": {"bar": "missed, with an error in a change of 20%, against a bar of 13% and 44% for predicting no change", "least_change_taken_as_resolved": "22%"}, "refractive index": {"bar": "missed, with an error in a change of 11%, against a bar of 3.5% and 22% for predicting no change", "least_change_taken_as_resolved": "13%"}, "mean bond length": {"bar": "missed, with an error in a change of 2.7% among films, against a bar of 2% and 22% for predicting no change", "least_change_taken_as_resolved": "4%"}, "mean coordination number": {"bar": "missed, with an error in a change of 13% (15% among films), against a bar of 10% and 69% for predicting no change", "least_change_taken_as_resolved": "17%"}}, "failed": {"Tauc gap, between like materials": "an error in a change of 29%, against a bar of 9% and 24% for predicting no change"}}, "atoms_in_the_cell": {"As": 20, "Ge": 21, "S": 59}, "density_g_per_cm3": 3.04, "youngs_modulus_gpa": 18.432, "mean_coordination": 2.62, "mean_bond_length_angstrom": 2.272, "formation_energy_ev_per_atom": -0.194, "static_dielectric_constant": 7.488, "refractive_index": 2.331, "tauc_gap_ev": 2.254, "bulk_modulus_gpa": 13.229, "shear_modulus_gpa": 7.269, "electronic_dielectric_constant": 5.373, "hse06_gap_between_levels_at_gamma_ev": 2.21, "failures": [], "structure_from_the_learned_potential": {"cubic_cell_side_angstrom": 13.879, "positions_angstrom": {"As": [[7.934, 7.517, 12.779], [3.907, 11.188, 10.923], [1.661, 5.638, 9.981], [0.775, 4.474, 3.415], [1.373, 2.392, 8.597], [1.717, 6.321, 2.01], [10.329, 13.856, 5.539], [8.614, 6.557, 6.626], [11.859, 5.77, 10.475], [2.287, 8.386, 4.706], [8.192, 13.44, 9.273], [2.458, 8.642, 7.244], [5.292, 12.655, 7.087], [2.586, 8.221, 12.586], [0.124, 7.921, 12.921], [7.571, 6.883, 10.332], [12.909, 3.465, 1.995], [9.476, 10.568, 13.188], [8.877, 11.562, 7.782], [0.051, 5.64, 11.91]], "Ge": [[6.914, 0.466, 6.236], [5.114, 1.641, 3.428], [3.462, 3.252, 0.881], [11.637, 0.403, 2.462], [5.3, 9.238, 13.832], [13.0, 9.256, 7.493], [6.9, 2.646, 0.675], [10.929, 9.189, 9.623], [9.1, 4.205, 12.126], [1.956, 0.942, 12.511], [8.915, 7.914, 4.567], [5.029, 4.335, 9.224], [8.072, 9.424, 2.3], [13.365, 0.703, 10.826], [11.333, 12.958, 13.134], [11.449, 5.766, 4.457], [5.262, 6.911, 6.341], [1.242, 11.273, 5.682], [4.227, 7.755, 9.209], [9.395, 2.823, 3.393], [2.543, 0.656, 5.843]], "S": [[8.891, 5.753, 13.695], [3.14, 4.083, 10.621], [7.736, 7.264, 2.764], [2.319, 1.301, 0.817], [11.029, 4.679, 2.525], [9.218, 12.773, 13.752], [8.115, 1.334, 7.891], [3.196, 9.299, 0.628], [3.766, 5.828, 7.649], [3.97, 0.618, 11.565], [10.815, 7.716, 11.315], [0.247, 4.348, 8.679], [12.868, 13.526, 0.77], [13.221, 10.127, 5.463], [0.654, 13.371, 5.519], [6.15, 2.318, 5.27], [9.119, 10.45, 9.804], [11.267, 12.616, 3.876], [3.699, 0.259, 7.695], [13.428, 0.955, 8.62], [4.046, 3.553, 2.998], [8.229, 2.232, 12.751], [5.552, 9.816, 11.635], [1.677, 2.651, 6.294], [10.13, 4.97, 6.093], [2.079, 10.812, 7.688], [6.067, 12.663, 9.207], [13.546, 5.462, 5.084], [10.891, 12.41, 7.25], [6.827, 5.435, 5.807], [7.638, 3.903, 2.309], [0.549, 7.582, 7.728], [2.105, 4.909, 0.25], [11.676, 10.82, 12.61], [12.813, 10.387, 9.41], [13.729, 7.295, 1.209], [4.357, 7.51, 4.386], [4.289, 12.739, 12.58], [0.768, 13.026, 11.819], [8.423, 4.821, 10.095], [11.108, 7.906, 4.114], [11.238, 0.421, 11.346], [5.455, 6.202, 10.668], [5.944, 7.135, 13.817], [9.953, 1.497, 1.589], [6.479, 10.628, 1.276], [2.007, 10.013, 11.373], [5.196, 3.544, 13.422], [0.489, 2.452, 11.787], [6.178, 0.733, 1.678], [12.91, 1.862, 3.575], [8.356, 10.067, 4.45], [11.311, 4.066, 11.896], [3.631, 0.054, 3.972], [11.017, 8.236, 7.6], [10.048, 9.654, 1.301], [2.678, 10.55, 4.154], [5.922, 8.519, 7.699], [8.255, 13.27, 4.825]]}}, "structure_relaxed_by_dft": {"cubic_cell_side_angstrom": 13.898, "positions_angstrom": {"As": [[7.911, 7.523, 12.826], [3.925, 11.15, 10.869], [1.702, 5.636, 9.962], [0.772, 4.568, 3.468], [1.414, 2.398, 8.601], [1.725, 6.283, 1.889], [10.407, 0.012, 5.599], [8.56, 6.598, 6.623], [11.867, 5.806, 10.499], [2.2, 8.396, 4.682], [8.254, 13.483, 9.323], [2.439, 8.662, 7.234], [5.337, 12.684, 7.168], [2.606, 8.218, 12.57], [0.129, 7.977, 12.898], [7.629, 6.894, 10.345], [12.927, 3.535, 2.023], [9.507, 10.595, 13.199], [8.933, 11.621, 7.781], [0.076, 5.695, 11.885]], "Ge": [[6.939, 0.524, 6.338], [5.16, 1.61, 3.5], [3.391, 3.102, 0.964], [11.676, 0.454, 2.461], [5.311, 9.237, 13.81], [12.971, 9.267, 7.475], [6.868, 2.659, 0.699], [10.931, 9.22, 9.633], [9.126, 4.221, 12.175], [1.981, 0.871, 12.561], [8.901, 7.977, 4.578], [5.027, 4.38, 9.174], [8.102, 9.434, 2.263], [13.43, 0.705, 10.849], [11.384, 13.005, 13.166], [11.441, 5.835, 4.475], [5.23, 6.928, 6.299], [1.206, 11.309, 5.658], [4.23, 7.789, 9.181], [9.391, 2.832, 3.355], [2.585, 0.622, 5.891]], "S": [[8.962, 5.811, 13.718], [3.162, 4.081, 10.633], [7.718, 7.292, 2.779], [2.37, 1.089, 0.863], [11.042, 4.748, 2.53], [9.269, 12.791, 13.801], [8.137, 1.396, 8.011], [3.191, 9.398, 0.544], [3.734, 5.855, 7.624], [3.998, 0.546, 11.599], [10.833, 7.77, 11.354], [0.26, 4.335, 8.694], [12.924, 13.542, 0.8], [13.214, 10.134, 5.445], [0.658, 13.423, 5.503], [6.18, 2.364, 5.328], [9.132, 10.508, 9.808], [11.285, 12.686, 3.889], [3.68, 0.209, 7.788], [13.491, 0.959, 8.636], [3.963, 3.444, 3.083], [8.188, 2.259, 12.774], [5.553, 9.753, 11.588], [1.722, 2.639, 6.295], [10.091, 5.017, 6.079], [2.097, 10.831, 7.651], [6.128, 12.707, 9.298], [13.519, 5.459, 5.152], [10.976, 12.453, 7.298], [6.809, 5.489, 5.694], [7.613, 3.947, 2.301], [0.529, 7.624, 7.791], [1.792, 4.549, 0.369], [11.702, 10.867, 12.602], [12.808, 10.43, 9.38], [13.723, 7.205, 1.114], [4.271, 7.477, 4.355], [4.246, 12.666, 12.58], [0.791, 13.0, 11.823], [8.495, 4.844, 10.12], [11.106, 7.976, 4.116], [11.292, 0.442, 11.362], [5.487, 6.217, 10.645], [5.899, 7.111, 13.837], [10.012, 1.541, 1.523], [6.567, 10.646, 1.135], [2.03, 9.944, 11.243], [5.102, 3.519, 13.511], [0.555, 2.436, 11.841], [6.231, 0.728, 1.734], [12.919, 1.921, 3.608], [8.335, 10.134, 4.405], [11.374, 4.14, 11.986], [3.776, 13.846, 4.096], [10.99, 8.239, 7.617], [10.095, 9.643, 1.272], [2.602, 10.546, 4.102], [5.959, 8.518, 7.643], [8.303, 13.324, 4.944]]}}, "run_times": ["melt and quench on a learned NEP in LAMMPS, and an anneal on PET-MAD-S 1.6, 6 runs (100 atoms): 1,213 to 1,430 s each on 4 vCPUs (AMD EPYC).", "r²SCAN+rVV10 relaxation in VASP, 6 runs (100 atoms): 318 to 749 s each on 16 vCPUs (AMD EPYC, Intel Xeon).", "r²SCAN response to a field in VASP, 4 runs (100 atoms): 1,762 to 3,090 s each on 16 vCPUs (AMD EPYC).", "r²SCAN+rVV10 force constants in VASP, 4 runs (100 atoms): 526 to 669 s each on 16 vCPUs (AMD EPYC).", "r²SCAN+rVV10 elastic constants in VASP, 6 runs (100 atoms): 755 to 1,237 s each on 16 vCPUs (AMD EPYC).", "HSE06 levels in VASP, 4 runs (100 atoms): 141 to 218 s each on 16 vCPUs (AMD EPYC, Intel Xeon).", "r²SCAN optical spectrum in VASP, 4 runs (100 atoms): 422 to 841 s each on 16 vCPUs (AMD EPYC, Intel Xeon)."]}